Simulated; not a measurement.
{"formula": "La17Al4Ge9N33", "space_group": "F-43m", "property": "spin–orbit splittings at the band edges", "method": {"name": "r²SCAN with spin–orbit coupling", "program": "dft", "known_error": "In our tests on 11 semiconductors with no atom heavier than tellurium, r²SCAN's split-off energies were typically 5% under the measured ones (in Carrier and Wei, arXiv:cond-mat/0403409), while its gaps are usually too narrow, and its spin splittings have had only one test against measurement (Sakano et al., arXiv:1205.3005)."}, "notes": ["The bands, and so the gap, were made self-consistent with spin–orbit coupling, with no atom moved.", "The remaining notes are on the crystal's structure and ground state.", "The gap in r²SCAN is typically 20 to 30% too narrow, by our tests."], "values": {"r²SCAN_gap_without_the_coupling_eV": 2.3, "r²SCAN_gap_with_the_coupling_eV": 2.3, "valence_top_at": "Γ", "conduction_bottom_at": "Γ", "valence_spin_splitting_meV": 0, "valence_spin_splitting_coefficient_α_eV_Å": "under 0.05", "conduction_spin_splitting_meV": 0}, "structure": {"cell": {"a": 15.658}, "sites": [["La", "4a", 0, 0, 0], ["La", "16e", 0.8366, 0.8366, 0.8366], ["La", "24f", 0.2419, 0, 0], ["La", "24g", 0.0428, 0.25, 0.25], ["Al", "16e", 0.4289, 0.4289, 0.4289], ["Ge", "4c", 0.25, 0.25, 0.25], ["Ge", "16e", 0.1153, 0.1153, 0.1153], ["Ge", "16e", 0.6149, 0.6149, 0.6149], ["N", "4b", 0.5, 0.5, 0.5], ["N", "16e", 0.1838, 0.1838, 0.1838], ["N", "16e", 0.682, 0.682, 0.682], ["N", "48h", 0.1393, 0.1393, 0.0029], ["N", "48h", 0.1394, 0.1394, 0.5]], "relaxed_in": "r²SCAN", "starting_structure": "a guess, made by putting other elements into another crystal's structure, and relaxing or resizing it with learned potentials"}, "ground_state": {"method": "r²SCAN", "program": "dft", "energy_above_hull_meV_per_atom": 0, "magnetic_order": "none"}, "notes_on_the_results": {"notes": ["Without the coupling, neither edge is a threefold level that lies clear of the other bands, so no split-off energy is given.", "Spins at the valence edge: the band's two branches lie within 1 meV of each other. Near Γ they have no splitting that is linear in k, or one with a coefficient under 0.05 eV Å.", "Spins at the conduction edge: the band's two branches lie within 1 meV of each other. At Γ the level is fourfold, or nearly, so no one linear coefficient describes it."]}, "run_times": {"this_property": ["r²SCAN+SOC single point with band energies (63 atoms, 2×2×2 k-mesh, with a search for the band edges over many further k-points): 4.7 min on 16 vCPUs (AMD EPYC)."]}}